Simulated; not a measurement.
{"formula": "Na2YSbSe4", "space_group": "P2/m", "property": "effective masses", "method": {"name": "r²SCAN+rVV10 without spin–orbit coupling or phonons, as the bare bands' conductivity masses, averaged over each edge's carriers at 300 K", "program": "The DFT code and BoltzTraP2 26.3.1", "known_error": "In our tests against HSE06 with spin–orbit coupling, r²SCAN's mean masses were 8% off for the electrons of 12 semiconductors and 13% off for the holes of nine, which were mostly too light."}, "notes": ["A carrier's mass is the harmonic mean over directions.", "The distance to the next band is the least at one k-point, among the states within 0.1 eV of the edge.", "Spin–orbit coupling on its heavy atoms can change the masses markedly.", "Coordinates of k are in the reciprocal axes of the conventional cell.", "The remaining notes are on the crystal's structure and ground state.", "The gap in r²SCAN+rVV10 is typically 20 to 30% too narrow, by our tests."], "caution": "Some of these results are doubtful; see the notes after them.", "values": {"electron_mass_mₑ": 0.3, "electron_masses_by_direction_mₑ": {"along b": 0.17, "along a": 0.38, "normal to the ab plane": 0.71}, "electron_density_of_states_mass_mₑ": 0.55, "effective_density_of_conduction_states_at_300_K_per_cm3": 1e+19, "conduction_bottom_at": "zone-boundary point k = (0.5, 0, 0)", "distance_to_the_next_conduction_band_eV": 0.76, "hole_mass_mₑ": 0.47, "hole_masses_by_direction_mₑ": {"at 9° from a": 0.22, "at 9° from the normal to the ab plane": 1.1, "along b": 1.2}, "hole_density_of_states_mass_mₑ": 0.64, "effective_density_of_valence_states_at_300_K_per_cm3": 1.3e+19, "valence_top_at": "zone-boundary point k = (0, 0.5, 0)", "distance_to_the_next_valence_band_eV": 1.23}, "structure": {"cell": {"a": 7.165, "b": 4.105, "c": 7.27, "beta": 108.95}, "sites": [["Na", "1a", 0, 0, 0], ["Na", "1e", 0.5, 0.5, 0], ["Y", "1f", 0, 0.5, 0.5], ["Sb", "1g", 0.5, 0, 0.5], ["Se", "2m", 0.244, 0, 0.7328], ["Se", "2n", 0.2537, 0.5, 0.2652]], "relaxed_in": "r²SCAN+rVV10", "starting_structure": "a calculated one from the Alexandria database"}, "ground_state": {"method": "r²SCAN+rVV10", "program": "dft", "energy_above_hull_meV_per_atom": 12, "magnetic_order": "none"}, "notes_on_the_results": {"notes": ["HSE06 puts the conduction bottom at zone-boundary point k = (0, 0, 0.5), so the electrons' masses may differ from these."]}, "run_times": {"this_property": ["r²SCAN+rVV10 single point with band energies (8 atoms, 54 k-points, bands at 78 k-points): 29 s on 4 vCPUs (Intel Xeon).", "r²SCAN+rVV10 single point with band energies, 4 runs (8 atoms, 54 k-points): from 9 s (bands at 280 k-points) to 13 s (bands at 320 k-points) on 16 vCPUs (Intel Xeon), summing to 44 s.", "BoltzTraP2, band interpolation and Boltzmann transport (8 atoms, 2 bands, 577 irreducible k-points): 5 s on 4 vCPUs (Intel Xeon).", "Together these used 14 vCPU-minutes."]}}